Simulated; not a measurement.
{"title": "On bare amorphous Al₂O₃, one Al atom takes 2 Me₂amd", "sort": "removal by an acid", "process": "A model of a step in thermal atomic layer etching. Materials and reagents are varied systematically, so this pair needn't be a known or workable etch.", "surface": "bare amorphous Al₂O₃. The reacting atom is one of the top Al atoms, chosen for its low coordination. It starts with 3 O as neighbours.", "notation": "Each energy is that of its equation's right side less the left, so it's negative where energy is released. What isn't in square brackets is a gas. Me₂amd is N,N'-dimethylacetamidinate.", "series": [{"series": "On oxides, a metal atom takes 2 Me₂amd", "what_changes": "the surface", "here": "bare amorphous Al₂O₃"}, {"series": "On bare amorphous Al₂O₃, one Al atom takes 2 of an anionic ligand", "what_changes": "the ligand", "here": "Me₂amd"}, {"series": "On bare amorphous Al₂O₃, one Al atom takes one Me₂amd after another", "what_changes": "their number", "here": 2}], "method": {"slab": "The slab was cut from a glass that the learned potential PET-MAD-S 1.6 quenched from the melt, and that r²SCAN+rVV10 relaxed to zero stress. Its lower part is held, and carries three split water molecules. That potential placed the water, and annealed the slab, and r²SCAN+rVV10 then chose among several forms. For this record DFT relaxed all but the 52 held atoms of the slab's 99 (Al₃₆H₆O₅₇), in a periodic cell of 10.36 by 10.70 Å at 90° (1.11 nm²) that is 30 Å high.", "dft": "Plane-wave PAW DFT in our DFT code, with a cutoff of 570 eV (around which the plane waves fade out), the Γ point alone, Gaussian smearing of 0.02 eV and a dipole correction. Each gas is one molecule in a box, at the same cutoff. Structures were converged on r²SCAN+rVV10's own forces, to 0.03 eV/Å unless a doubt says otherwise, by our optimiser, in which a learned potential only chooses the next point. Each energy is then a single point with a search for lower electronic states, magnetic ones included. The values in HSE06-D3(BJ), rev-vdW-DF2, RPBE and ωB97M-V are such single points on r²SCAN+rVV10's structures, and not those methods' own minima or saddles. RPBE has no dispersion term, so can put a state that dispersion binds, as it does a large adsorbed molecule, far too high.", "search": "Each changed surface was searched with the potential PET-MAD-S 1.6, learned from r²SCAN without spin, with D3(BJ) added, in 480 to 576 relaxations from random starts, short hot dynamics, ligands placed anew, hops of anions and hops of protons. Only forms in which every ligand is whole and bonded to the reacting atom, and no other metal atom has moved by over 1.6 Å, were counted. Those counts include a deeper search, from new starts and with more moves of anions, for the surface with 1 Me₂amd on its Al atom and 1 H on its O atoms and the surface with 2 Me₂amd on its Al atom and 2 H on its O atoms. More starts were then made from these states' forms and their relatives' (with other ligands, or more or fewer, on this slab or a like one), and most were first relaxed and ranked with a second learned potential. Such a start led DFT to the given form of [the surface with 2 Me₂amd on its Al atom and 2 H on its O atoms]. This record's counts and times leave out that ranking, and the starts that weren't kept. Molecules' shapes and spins were searched with the learned potential OrbMol-v2. DFT relaxed the lowest one or few of each, and its own lowest is given. A lower form may exist."}, "known_errors": ["This sort missed our check against whether acetylacetone etches oxide powders continuously, a little or not at all, which tests only an order. Over 9 cases, the energy of an atom's whole removal from one flat face in r²SCAN+rVV10 put 7 of 20 like pairs (35%) in the measured order, where the mark was 75% and chance gives 50%. So these energies alone don't tell which oxides an acid etches. No other acid was tested. Split afterwards, 4 of 6 pairs of one valence were right, but only 3 of the other 14. The likely reason is that these energies lack the entropy of the gas that is used up, and so favour a metal that takes more ligands.", "A search with twice the effort and another seed led DFT to a form of one of the changed surfaces over 0.1 eV lower in 11 of 46 repeated cases (by up to 1.33 eV). Those repeats were made without any deeper search. On halides, slabs with 1.5 to 2.1 times the atoms changed 12 cases' energies by 0.076 eV on average (2.1% of their mean size), and by at most 0.22. VASP, on the same structures and where it found the same total moments, changed 26 cases' energies by 0.035 eV on average (1.3% of their mean size), and by at most 0.18. A finer k-mesh changed 24 cases' energies by 0.007 eV on average (0.2% of their mean size), and by at most 0.08.", "With two or more ligands on the atom, one search alone can miss a far lower form. ", "Molecules and crystals passed our check of the changes between like cases, against measured or tabulated enthalpies, which include the vibrations that these energies lack. r²SCAN+rVV10's mean errors, with their shares of the enthalpies' mean size, were 0.17 eV (5%) for 19 sublimations of halides, 0.10 eV (9%) for 13 gaseous dimers and adducts, 0.31 eV (33%) for 9 gas reactions that each exchange two to four F for Cl (half of it from InF₃ alone) and 0.33 eV (35%) for 4 reactions that form gaseous acetylacetonates. In the first two groups its values mostly lie above the enthalpies. On r²SCAN+rVV10's structures the four shares were 4, 8, 50 and 52% in HSE06-D3(BJ); 11, 10, 39 and 46% in rev-vdW-DF2; 43, 42, 41 and 53% in RPBE; 4, 5, 35 and 24% in ωB97M-V.", "Energies are electronic ones, extrapolated to no smearing, with no zero-point, thermal or entropy terms and no spin–orbit coupling. They hold for this slab and coverage, and the slab's size wasn't varied for this case.", "These are differences between minima. No barrier was calculated, nor any decomposition of the ligands, and each gas is the one written molecule, though some would condense or form larger ones."], "doubts": ["This is one patch of 1.1 nm² of one glass, whose sites differ from each other and from other patches'.", "Some of these results are doubtful; see the notes after them."], "values": [{"quantity": "energy to take up the last ligand from its acid", "definition": "[the surface with 1 Me₂amd on its Al atom and 1 H on its O atoms] + H(Me₂amd) → [the surface with 2 Me₂amd on its Al atom and 2 H on its O atoms]", "eV": {"r²SCAN+rVV10": -1.81, "HSE06-D3(BJ)": -1.8, "rev-vdW-DF2": -1.46, "RPBE": 0.51, "ωB97M-V": -1.9}, "agreement": "The 4 methods with dispersion agree on the sign, and span 0.44 eV, or 24% of r²SCAN+rVV10's value. RPBE, without dispersion, has the opposite sign to r²SCAN+rVV10."}], "notes": ["With 2 Me₂amd, 1 proton lies under the surface, and no way there was calculated. So that state's energy isn't that of binding on top.", "With 2 Me₂amd, 1 of the surface's own O has changed site. That state's energy includes this, on which the methods can differ much."], "states": {"about": "All of these are r²SCAN+rVV10's, unless a key names another method. An atom's number is its place in the cell, and a bonded neighbour is any atom within about 1.3 times the sum of the covalent radii. A slab's gap and edges are those of the whole thin slab at its k-points, surface states and underside included, so they aren't the material's own. The dipole is the whole cell's, and is positive where its positive end is on top. Numbers differ from state to state. Positions are those of the reacting atom, its ligands and their bonded neighbours, or of the atoms around a vacancy, with the vacuum along +z.", "each": [{"state": "the starting surface", "formula": "Al₃₆H₆O₅₇", "bonded_neighbours_Å": {"Al88": "O71 1.67, O82 1.67, O61 1.76"}, "bonds_that_tie_it_to_the_surface_Å": {"Al88": [1.67, 1.67, 1.76]}, "bader_charges_e": {"Al88": 2.54}, "gap_eV": {"r²SCAN+rVV10": 4.33, "HSE06-D3(BJ)": 5.39}, "band_edges_from_the_vacuum_eV": {"r²SCAN+rVV10": {"highest_filled": -7.2, "lowest_empty": -2.87}, "HSE06-D3(BJ)": {"highest_filled": -8.03, "lowest_empty": -2.64}}, "dipole_e_Å": -0.65, "positions_Å": "O61 0.70 5.59 14.79; O71 -1.60 6.80 16.09; O82 1.18 8.15 15.52; Al88 -0.02 6.99 15.59"}, {"state": "the surface with 1 Me₂amd on its Al atom and 1 H on its O atoms", "formula": "Al₃₆C₄H₁₆N₂O₅₇", "other_starts_relaxed_by_dft_lie_higher_by_eV": [0.0, 0.14, 0.14], "bonded_neighbours_Å": {"Al88": "O82 1.70, O61 1.75, O71 1.79, N105 1.92", "H100": "O71 0.96"}, "bonds_that_tie_it_to_the_surface_Å": {"Al88": [1.7, 1.75, 1.79]}, "ligands'_bonds_to_metal_atoms_Å": ["Me₂amd: N101–Al80 1.86, N105–Al88 1.92"], "rise_from_its_starting_place_Å": 0.47, "bader_charges_e": {"Al88": 2.57, "N101": -1.49, "N105": -1.44, "sum over the ligands": -0.82}, "gap_eV": {"r²SCAN+rVV10": 4.39, "HSE06-D3(BJ)": 5.35}, "dipole_e_Å": 0.7}, {"state": "the surface with 2 Me₂amd on its Al atom and 2 H on its O atoms", "formula": "Al₃₆C₈H₂₆N₄O₅₇", "other_starts_relaxed_by_dft_lie_higher_by_eV": [0.45, 0.45, 0.55, 0.61], "bonded_neighbours_Å": {"Al88": "O61 1.81, O71 1.90, O90 1.91, N121 1.95, N106 2.01", "H100": "O71 0.96", "H101": "O53 0.96"}, "bonds_that_tie_it_to_the_surface_Å": {"Al88": [1.81, 1.9, 1.91]}, "ligands'_bonds_to_metal_atoms_Å": ["Me₂amd: N102–Al73 1.92, N106–Al88 2.01", "Me₂amd: N117–Al75 1.92, N121–Al88 1.95"], "rise_from_its_starting_place_Å": 0.87, "bader_charges_e": {"Al88": 2.57, "N102": -1.46, "N106": -1.41, "N117": -1.45, "N121": -1.43, "sum over the ligands": -1.69}, "gap_eV": {"r²SCAN+rVV10": 4.1, "HSE06-D3(BJ)": 4.85}, "band_edges_from_the_vacuum_eV": {"r²SCAN+rVV10": {"highest_filled": -4.87, "lowest_empty": -0.78}, "HSE06-D3(BJ)": {"highest_filled": -5.45, "lowest_empty": -0.6}}, "dipole_e_Å": 0.75, "positions_Å": "O53 4.40 3.26 12.47; O61 0.68 5.41 14.90; O71 -1.82 6.18 16.57; Al73 2.92 8.30 14.79; Al75 -1.23 2.31 15.49; Al88 -0.20 5.21 16.46; O90 -1.49 4.16 15.53; H100 -1.84 7.10 16.85; H101 4.70 2.64 11.80; N102 1.53 8.01 16.07; C103 0.16 8.37 15.77; C104 1.71 7.30 17.18; C105 3.02 7.45 17.90; N106 0.72 6.53 17.66; C107 0.69 6.29 19.10; H108 -0.43 8.40 16.70; H109 0.16 9.37 15.35; H110 -0.32 7.68 15.08; H111 3.44 6.49 18.21; H112 3.74 7.99 17.28; H113 2.86 8.05 18.80; H114 0.33 7.17 19.63; H115 1.66 6.02 19.53; H116 0.00 5.47 19.31; N117 -0.83 2.06 17.35; C118 -1.41 0.87 17.97; C119 0.23 2.61 17.89; C120 0.95 1.92 19.02; N121 0.71 3.77 17.41; C122 2.15 3.97 17.64; H123 -2.31 0.60 17.40; H124 -1.72 1.06 19.00; H125 -0.73 0.02 17.95; H126 1.58 1.12 18.62; H127 1.58 2.59 19.59; H128 0.23 1.46 19.69; H129 2.71 3.07 17.39; H130 2.39 4.26 18.67; H131 2.52 4.74 16.98"}, {"state": "H(Me₂amd)", "formula": "C₄H₁₀N₂", "other_starts_relaxed_by_dft_lie_higher_by_eV": [0.05], "bonded_neighbours_Å": {"H1": "N2 1.00"}, "bader_charges_e": {"H1": 0.39, "N6": -1.24}}]}, "notes_on_the_results": {"doubts": ["In the surface with 2 Me₂amd on its Al atom and 2 H on its O atoms the ligands come within 2.7 Å of their periodic images, so its energy is that of a crowded layer."]}, "run_times": ["r²SCAN+rVV10 relaxation in our DFT code, with the learned potential PET-MAD choosing the steps, 10 runs (99 to 131 atoms): 43 to 124 s each on 16 vCPUs (AMD EPYC, AMD EPYC 9755, Intel Xeon).", "r²SCAN+rVV10 single point in our DFT code, with a search for lower electronic states, 10 runs (99 to 131 atoms): 42 to 96 s each on 16 vCPUs (AMD EPYC, AMD EPYC 9755).", "search for low forms with the learned potential PET-MAD and D3(BJ), 6 runs (101 to 131 atoms): 1,511 to 5,659 s each on 16 vCPUs (AMD EPYC, Intel Xeon).", "search for low forms with the learned potential PET-MAD and D3(BJ), 2 runs (99 atoms): 2,168 to 2,262 s each on 32 vCPUs (AMD EPYC).", "rev-vdW-DF2 single point in our DFT code, with a search for lower electronic states, 3 runs (99 to 131 atoms): 41 to 210 s each on 16 vCPUs (AMD EPYC, AMD EPYC 9755, Intel Xeon).", "RPBE single point in our DFT code, with a search for lower electronic states, 3 runs (99 to 131 atoms): 22 to 51 s each on 16 vCPUs (AMD EPYC, AMD EPYC 9755).", "HSE06-D3(BJ) single point in our DFT code, with a search for lower electronic states (99 atoms): 18 s on one H200.", "ωB97M-V single point in our DFT code, with a search for lower electronic states (99 atoms): 24 s on one H200.", "HSE06-D3(BJ) single point in our DFT code, with a search for lower electronic states (115 atoms): 376 s on 16 vCPUs (Intel Xeon Platinum 8375C).", "ωB97M-V single point in our DFT code, with a search for lower electronic states (115 atoms): 456 s on 16 vCPUs (Intel Xeon).", "HSE06-D3(BJ) single point in our DFT code, with a search for lower electronic states (131 atoms): 15 s on one H100.", "ωB97M-V single point in our DFT code, with a search for lower electronic states (131 atoms): 25 s on one H100.", "search for a molecule's low forms with the learned potential OrbMol-v2 (16 atoms): 80 s on 8 vCPUs (AMD EPYC).", "r²SCAN+rVV10 relaxation of a molecule in our DFT code, with the learned potential OrbMol-v2 choosing the steps, 2 runs (16 atoms): 28 to 30 s each on 16 vCPUs (AMD EPYC).", "r²SCAN+rVV10 single point of a molecule in our DFT code, with a search for lower electronic states, 2 runs (16 atoms): 45 to 47 s each on 8 vCPUs (AMD EPYC).", "rev-vdW-DF2 single point of a molecule in our DFT code, with a search for lower electronic states (16 atoms): 47 s on 8 vCPUs (AMD EPYC).", "RPBE single point of a molecule in our DFT code, with a search for lower electronic states (16 atoms): 29 s on 8 vCPUs (AMD EPYC).", "HSE06-D3(BJ) single point of a molecule in our DFT code, with a search for lower electronic states (16 atoms): 27 s on 16 vCPUs (AMD EPYC).", "ωB97M-V single point of a molecule in our DFT code, with a search for lower electronic states (16 atoms): 129 s on 16 vCPUs (AMD EPYC)."]}